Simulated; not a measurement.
{"formula": "NiVTe4", "space_group": "C2/m", "property": "one free layer's structure and bands, and the energy to peel it off the crystal", "method": {"name": "r²SCAN+rVV10", "program": "dft", "known_error": "Layers with moments or a Hubbard U are all but untested against measurement, and in our tests of r²SCAN+rVV10 on others its exfoliation energies lay within the wide scatter of measurements for three crystals and 35% under the one measurement for a fourth, and of gapless layers only graphene has been compared, whose work function it put 0.3 eV too low."}, "notes": ["Energies are for each Å² that the layer has in the crystal.", "The layer's values leave out spin–orbit coupling.", "The free layer keeps the order of spins that it has within the crystal, and no other was tried.", "r²SCAN can give a metal moments that the real one lacks, so the layer's may be false, and so may the bands that it has with them.", "The shortest contact between the crystal's layers is Te–Te.", "The layer was relaxed with about 14 Å of vacuum between its images, keeping its symmetry, and wasn't tested for distortions or unstable vibrations. Its cell is converged to about 0.3% by its stress, with any steps made between relaxations in fixed cells.", "The space group and the ground state are the bulk crystal's, as are the sizes of the errors in the later notes, though their warnings about the method hold for the layer too.", "The remaining notes are on the crystal's structure and ground state.", "r²SCAN+rVV10 can give a metal moments that are too large, or that the real one lacks, and can choose the wrong order."], "caution": "Some of these results are doubtful; see the notes after them.", "values": {"exfoliation_energy_meV_per_Å2": 26.7, "exfoliation_energy_meV_per_atom": 112, "exfoliation_energy_without_relaxing_the_layer_meV_per_Å2": 32.6, "exfoliation_energy_from_a_better_stacking_meV_per_Å2": 28.6, "layer_band_gap_eV": 0.0, "layer_states_at_fermi_level_per_eV_per_atom": 0.53, "layer_work_function_eV": 5.1, "layer_magnetic_order": "antiferromagnetic", "layer_thickness_between_outermost_nuclei_Å": 3.24, "layer_strain_when_freed_percent": {"least": -4.7, "greatest": -2.0}, "layer_spacing_in_the_crystal_Å": 5.94, "shortest_contact_between_layers_Å": 3.66}, "structure": {"free_layer": {"layer_group_in_its_standard_setting": "p2/m11", "cell": {"a": 3.641, "b": 12.937, "gamma": 90.0}, "columns": ["element", "x", "y", "height_Å", "moment_within_its_sphere_μB"], "atoms": [["Ni", 0.0, 0.0, 0.0, 0.0], ["Ni", 0.0, 0.5, 0.0, 0.0], ["V", 0.5, 0.25, 0.0, -1.71], ["V", 0.5, 0.75, 0.0, 1.71], ["Te", 0.0, 0.159, -1.618, 0.1], ["Te", 0.0, 0.6591, -1.618, -0.1], ["Te", 0.5, 0.4236, -1.51, 0.03], ["Te", 0.5, 0.9236, -1.51, -0.03], ["Te", 0.5, 0.0764, 1.51, 0.03], ["Te", 0.5, 0.5764, 1.51, -0.03], ["Te", 0.0, 0.341, 1.618, 0.1], ["Te", 0.0, 0.8409, 1.618, -0.1]], "relaxed_in": "r²SCAN+rVV10"}, "bulk_crystal": {"cell": {"a": 13.456, "b": 3.717, "c": 6.79, "beta": 117.93}, "sites": [["Ni", "2a", 0, 0, 0], ["V", "2d", 0, 0.5, 0.5], ["Te", "4i", 0.1263, 0, 0.8005], ["Te", "4i", 0.3815, 0, 0.7316]], "relaxed_in": "r²SCAN+rVV10", "starting_structure": "a calculated one from the Alexandria database"}}, "ground_state": {"method": "r²SCAN+rVV10", "program": "dft", "energy_above_hull_meV_per_atom": 96, "magnetic_order": "antiferromagnetic"}, "notes_on_the_results": {"notes": ["By an estimate from runs of rigid layers, the crystal would gain 1.9 meV/Å² by sliding its layers to another stacking.", "The cell given is the layer's magnetic one, with 2 times the area of its chemical cell.", "The layer's energy falls unusually far as it relaxes. That may mean that its electrons have settled in another state than the crystal's, and then its values are false."]}, "run_times": {"this_property": ["r²SCAN+rVV10 single point, 12 runs (12 atoms, spin-polarised): from 27 s (75 k-points, cell with vacuum) to 1.8 min (660 k-points) on 16 vCPUs (AMD EPYC), summing to 16 min.", "r²SCAN+rVV10 relaxation in a fixed cell, 8 runs (12 atoms, 60 k-points, spin-polarised, cell with vacuum): from 34 s (4 steps) to 55 s (5 steps) on 16 vCPUs (AMD EPYC), summing to 5.6 min.", "r²SCAN+rVV10 single point with band energies (12 atoms, 75 k-points, bands at 111 k-points, spin-polarised, cell with vacuum): 53 s on 16 vCPUs (AMD EPYC).", "Together these used 6.0 vCPU-hours."]}}